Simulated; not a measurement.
{"formula": "AgHg3F7", "space_group": "C2/m", "property": "effective masses", "method": {"name": "r²SCAN without spin–orbit coupling or phonons, as the bare bands' conductivity masses, averaged over each edge's carriers at 300 K", "program": "The DFT code and BoltzTraP2 26.3.1"}, "notes": ["A carrier's mass is the harmonic mean over directions.", "The distance to the next band is the least at one k-point, among the states within 0.1 eV of the edge.", "A density-of-states mass gives the effective density of states at 300 K, and can lie under the conductivity mass where a band isn't parabolic.", "Spin–orbit coupling on its heavy atoms can change the masses markedly.", "Values are capped at 50 mₑ. A heavier mass is only rough, and the interpolation's noise can make it far too light.", "Coordinates of k are in the reciprocal axes of the conventional cell.", "The remaining notes are on the crystal's structure and ground state.", "r²SCAN puts Cu's and Ag's filled d levels too high, so such a compound's gap is typically 1 to 2 eV too narrow, and can close."], "caution": "Some of these results are doubtful; see the notes after them.", "values": {"electron_mass_mₑ": 0.38, "electron_masses_by_direction_mₑ": {"along b": 0.35, "at 17° from the normal to the bc plane": 0.38, "at 17° from c": 0.42}, "electron_density_of_states_mass_mₑ": 0.38, "effective_density_of_conduction_states_at_300_K_per_cm3": 5.9e+18, "conduction_bottom_at": "Γ", "distance_to_the_next_conduction_band_eV": 4.01, "hole_mass_mₑ": 21, "hole_masses_by_direction_mₑ": {"at 7° from a": 12, "along b": 24, "at 7° from the normal to the ab plane": "over 50"}, "hole_density_of_states_mass_mₑ": 12, "effective_density_of_valence_states_at_300_K_per_cm3": 1.1e+21, "valence_top_at": "zone-boundary point k = (0, 0, 0.5)", "distance_to_the_next_valence_band_eV": 0.32}, "structure": {"cell": {"a": 7.677, "b": 8.192, "c": 6.447, "beta": 121.92}, "sites": [["Ag", "2a", 0, 0, 0], ["Hg", "2b", 0, 0.5, 0], ["Hg", "4h", 0, 0.2701, 0.5], ["F", "2c", 0, 0, 0.5], ["F", "4i", 0.3545, 0, 0.2427], ["F", "8j", 0.1384, 0.2751, 0.2457]], "relaxed_in": "r²SCAN", "starting_structure": "a calculated one from the Alexandria database"}, "ground_state": {"method": "r²SCAN", "program": "dft", "energy_above_hull_meV_per_atom": 51, "magnetic_order": "none"}, "notes_on_the_results": {"notes": ["Holes, whose edge lies at the zone-boundary point k = (0, 0, 0.5): 12.0 mₑ at 7° from a, 23.7 along b and 58 at 7° from the normal to the ab plane, with a harmonic mean of 21.0. Their density-of-states mass, with all bands and valleys, is 12.2 mₑ. At the edge's own wavevector, the next band lies 0.48 eV lower. Among the states within 0.1 eV of the edge, that vertical distance falls to about 0.32 eV.", "The gap of these bands, 0.25 eV, is well under HSE06's with spin–orbit coupling, 1.64, so their edges may be other states than the real ones, or have other shapes."], "on_the_method": {"known_error": "We have no test on bands as narrow as its holes', whose masses depend strongly on the functional, and whose real carriers often hop as small polarons."}}, "run_times": {"this_property": ["r²SCAN single point with band energies, 5 runs (11 atoms, 128 k-points): from 4 s (bands at 117 k-points) to 16 s (bands at 93 k-points) on 16 vCPUs, summing to 46 s.", "r²SCAN single point with band energies (11 atoms, 128 k-points, bands at 48 k-points): 30 s on 4 vCPUs (Intel Xeon).", "BoltzTraP2, band interpolation and Boltzmann transport (11 atoms, 3 bands, 335 irreducible k-points): 21 s on 4 vCPUs (AMD EPYC).", "Together these used 16 vCPU-minutes."]}}